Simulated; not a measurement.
{"formula": "Ba2Si3O8", "space_group": "P2_1", "property": "relaxed structure and formation energy", "method": {"name": "r²SCAN", "program": "dft", "known_error": "On oxides and halides in our tests, it missed measured formation enthalpies by 0.07 eV per atom and volumes by 1% on average. Its competing phases and elements may have used one too. Put on one zero, their energies agreed within 0.13 meV per atom in nine of ten, but about one magnetic run in fifty ended in another state."}, "notes": ["A learned potential took the relaxation's first steps, and DFT finished it. No distortion of lower symmetry was looked for, except any that an order of spins or orbitals brings, so the crystal may be unstable against one.", "The hull is built from a list of measured and predicted phases of these elements, in the same method. Most of those were relaxed by a learned potential and then loosely by DFT, which in a few left the potential's cell as it was.", "A label such as Ba1 counts that element's sites, in the structure's order.", "The formation energy is relative to bcc Ba, diamond Si and O₂ molecules.", "The gap in r²SCAN is typically 20 to 30% too narrow, by our tests."], "structure": {"cell": {"a": 12.47, "b": 4.693, "c": 13.992, "beta": 93.49}, "sites": [["Ba", "2a", 0.0819, 0, 0.1107], ["Ba", "2a", 0.083, 0.9547, 0.6112], ["Ba", "2a", 0.356, 0.4678, 0.5308], ["Ba", "2a", 0.3568, 0.4554, 0.0329], ["Si", "2a", 0.1498, 0.0221, 0.3886], ["Si", "2a", 0.1506, 0.9311, 0.8884], ["Si", "2a", 0.2236, 0.4323, 0.7752], ["Si", "2a", 0.224, 0.5289, 0.2758], ["Si", "2a", 0.4715, 0.5256, 0.812], ["Si", "2a", 0.475, 0.5268, 0.3123], ["O", "2a", 0.0293, 0.9531, 0.4153], ["O", "2a", 0.0309, 0.0097, 0.9152], ["O", "2a", 0.1409, 0.6031, 0.8424], ["O", "2a", 0.1469, 0.356, 0.3475], ["O", "2a", 0.184, 0.8576, 0.2898], ["O", "2a", 0.1898, 0.1003, 0.7923], ["O", "2a", 0.213, 0.4494, 0.1659], ["O", "2a", 0.2135, 0.499, 0.6644], ["O", "2a", 0.2352, 0.9539, 0.9787], ["O", "2a", 0.2347, 0.9815, 0.4778], ["O", "2a", 0.3428, 0.49, 0.8272], ["O", "2a", 0.3457, 0.4971, 0.3253], ["O", "2a", 0.4649, 0.9468, 0.5886], ["O", "2a", 0.4657, 0.9443, 0.0901], ["O", "2a", 0.4962, 0.8587, 0.7855], ["O", "2a", 0.4986, 0.3592, 0.7136]], "relaxed_in": "r²SCAN", "before_relaxation": {"source": "a calculated one from the Materials Project", "space_group": "P2_1", "cell": {"a": 12.477, "b": 4.691, "c": 14, "beta": 93.52}, "sites": [["Ba", "2a", 0.0821, 0, 0.1116], ["Ba", "2a", 0.0827, 0.9581, 0.612], ["Ba", "2a", 0.3555, 0.4714, 0.5307], ["Ba", "2a", 0.3568, 0.4578, 0.0334], ["Si", "2a", 0.1504, 0.0245, 0.3891], ["Si", "2a", 0.1503, 0.9316, 0.8889], ["Si", "2a", 0.2232, 0.4329, 0.776], ["Si", "2a", 0.2251, 0.532, 0.2764], ["Si", "2a", 0.4704, 0.5278, 0.8119], ["Si", "2a", 0.4763, 0.5295, 0.3125], ["O", "2a", 0.0297, 0.9574, 0.4147], ["O", "2a", 0.0307, 0.0097, 0.9152], ["O", "2a", 0.1409, 0.6041, 0.843], ["O", "2a", 0.1493, 0.3588, 0.3488], ["O", "2a", 0.1849, 0.8601, 0.2907], ["O", "2a", 0.1894, 0.1014, 0.7932], ["O", "2a", 0.213, 0.4526, 0.1668], ["O", "2a", 0.213, 0.4988, 0.6652], ["O", "2a", 0.2348, 0.9552, 0.9791], ["O", "2a", 0.2345, 0.9807, 0.4785], ["O", "2a", 0.3422, 0.4913, 0.8278], ["O", "2a", 0.3471, 0.5016, 0.3246], ["O", "2a", 0.4644, 0.9497, 0.5883], ["O", "2a", 0.466, 0.947, 0.0907], ["O", "2a", 0.4947, 0.8603, 0.7847], ["O", "2a", 0.4965, 0.3609, 0.7136]]}}, "values": {"formation_energy_eV_per_atom": -3.201, "energy_above_hull_meV_per_atom": 0, "cohesive_energy_eV_per_atom": 6.34, "band_gap_eV": 5.2, "gap_is_direct": true, "least_direct_gap_eV": 5.2, "density_g_per_cm3": 3.96, "volume_Å3_per_atom": 15.72, "magnetic_order": "none", "dimensions_of_bonding": 3, "is_polar": true, "nearest_neighbours_Å": {"Si–O": 1.58, "Ba–O": 2.66}, "neighbours": {"Ba1, Ba2, Ba3 and Ba4": "8 O at 2.66 to 3.13 Å [more O from 3.58 Å]", "Si1, Si2, Si3, Si4, Si5 and Si6": "4 O at 1.58 to 1.67 Å [SiO₄ tetrahedron, angles 98 to 120°]", "O1, O2, O9, O10, O13 and O14": "1 Si at 1.58 to 1.60 Å and 3 Ba at 2.71 to 2.92 Å", "O3, O4, O5, O6, O11, O12, O15 and O16": "2 Si at 1.64 to 1.67 Å (129 to 147° apart) and 1 Ba at 2.82 to 3.08 Å", "O7 and O8": "1 Si at 1.58 Å and 3 Ba (2 at 2.66 to 2.76 and 1 at 3.10 to 3.13 Å)"}, "shortest_distances_of_other_pairs_Å": {"Si–Si": 2.98, "Ba–Si": 3.29}, "lowest_mixture_of_other_formulas": [{"formula": "BaSi2O5", "space_group": "Pnma", "share_of_atoms": 0.615, "formation_energy_eV_per_atom": -3.175, "structure_is_from": "the Materials Project"}, {"formula": "BaSiO3", "space_group": "C2/c", "share_of_atoms": 0.385, "formation_energy_eV_per_atom": -3.243, "structure_is_from": "the Materials Project"}], "energy_above_that_mixture_meV_per_atom": 0}, "measured": ["Measured on Ba2Si3O8 (orthorhombic): density 3.93 g/cm³.", "Measured on Ba2Si3O8 (P21/c): formation enthalpy -1002.5 kcal/mol (298 K).", "Measured on Ba2Si3O8 (P21/c): formation enthalpy -1000.2 kcal/mol (298 K).", "Measured on Ba2Si3O8 (P21/c): formation enthalpy -1000.2 kcal/mol, or -3.3364 eV/atom (298 K).", "Measured: volume 15.67 Å³/atom (diffraction)."], "notes_on_the_results": {"notes": ["Through their 8 O, Ba1 and Ba2 each share edges with 6 Ba and 3 Si, and corners with 4 Si. Through their 8 O, Ba3 and Ba4 each share edges with 6 Ba and 2 Si, and corners with 6 Si. Through their 4 O, Si1 and Si2 each share edges with 2 Ba, and corners with 4 Ba and 2 Si (Si–O–Si 129 to 132°). Through their 4 O, Si3 and Si4 each share an edge with 1 Ba, and corners with 4 Ba and 3 Si (Si–O–Si 129 to 147°). Through their 4 O, Si5 and Si6 each share edges with 2 Ba, and corners with 2 Ba and 3 Si (Si–O–Si 134 to 147°).", "Another structure of this formula, a measured one (COD 8103554) in space group P2_1/c, is level with the crystal, and has nearly the same volume.", "The relaxed crystal is itself among the listed phases, one from the Materials Project, and the Materials Project or the COD lists a sample in its space group.", "No moments survive from a start with parallel spins.", "The band gap is direct, at Γ."]}, "run_times": {"relaxation_and_ground_state": ["The learned potential PET-MAD, first guess at the structure, which DFT may not use (52 atoms): 27 s on 4 vCPUs (AMD EPYC).", "r²SCAN single point, 2 runs (52 atoms): 19 s (48 k-points) and 23 s (12 k-points, spin-polarised) on 16 vCPUs (AMD EPYC).", "r²SCAN relaxation (52 atoms, 12 k-points, 6 steps): 18 s on 16 vCPUs (AMD EPYC).", "r²SCAN single point with band energies, 2 runs (52 atoms, 12 k-points): 17 s (bands at 5 k-points) and 43 s (bands at 43 k-points) on 16 vCPUs (AMD EPYC).", "Together these used 34 vCPU-minutes."]}}